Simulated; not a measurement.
{"formula": "GaP", "space_group": "F-43m", "property": "the elastic constants, and the bulk, shear and Young's moduli", "method": {"name": "small strains, starting from the crystal as relaxed in r²SCAN+rVV10", "program": "our DFT code", "run_in": "r²SCAN+rVV10", "as_run": ["Our DFT code strained the relaxed crystal, in r²SCAN+rVV10."], "in_general": "The cell is strained slightly along each independent direction, its atoms are relaxed, and the elastic constants are read from the stresses, in the ground state's own method and magnetic order. The moduli are Hill's means for a dense polycrystal at 0 K. They say how a perfect crystal gives at first, and nothing of when it yields or breaks. Our DFT code, VASP or ABINIT gives the forces and stresses, and our own scripts fit the constants to them. Outside our DFT code they also relax the atoms, and they correct VASP's stress for its cutoff."}, "notes": ["Our DFT code strained the relaxed crystal, in r²SCAN+rVV10."], "values": {"bulk_modulus_in_GPa": 90, "shear_modulus_in_GPa": 58, "Young's_modulus_in_GPa": 143}, "structure": {"cell": {"a": 5.437}, "sites": [["Ga", "4a", 0, 0, 0], ["P", "4c", 0.25, 0.25, 0.25]], "relaxed_in": "r²SCAN+rVV10", "starting_structure": "a measured one from the Crystallography Open Database"}, "notes_on_the_results": {"notes": ["Elastic constants in GPa (atoms relaxed under strains of about 1%): C₁₁ = 144, C₁₂ = 63.0, C₄₄ = 73.5.", "A polycrystal, by Hill's mean: bulk modulus 90.0 GPa, shear modulus 57.8 GPa, Young's modulus 143 GPa, Poisson's ratio 0.24."]}, "run_times": {"this_calculation": ["Our DFT code, r²SCAN+rVV10 relaxation in a fixed cell for the elastic constants, 2 runs (2 atoms, 432 k-points, 3 steps): 10 s each on 4 vCPUs (Intel Xeon)."]}}